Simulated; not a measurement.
{"formula": "Cu3MnTe4", "space_group": "P-43m", "property": "magnetic moments under pressure", "method": {"name": "r²SCAN+rVV10, from cells of slightly less and more volume with the shape and atoms relaxed, at 0 K", "program": "dft", "known_error": "In our tests of r²SCAN on three strongly magnetic metals, the net moment's fall with pressure was within 12% of the measured one in two of them, but three times too small in YFe₂, and in 29 crystals whose d ln m/d ln V was 1 or more, another meta-GGA found no magnetic order in half, and typically differed by a factor of two in the rest."}, "notes": ["The values leave out spin–orbit coupling.", "The remaining notes are on the crystal's structure and ground state.", "r²SCAN+rVV10 can give a metal moments that are too large, or that the real one lacks, and can choose the wrong order."], "values": {"log_moment_slope_with_log_volume": 0.16, "hydrostatic_bulk_modulus_GPa": 39.8}, "structure": {"cell": {"a": 5.753}, "sites": [["Cu", "3c", 0, 0.5, 0.5], ["Mn", "1b", 0.5, 0.5, 0.5], ["Te", "4e", 0.2311, 0.2311, 0.2311]], "relaxed_in": "r²SCAN+rVV10", "starting_structure": "a calculated one, made by putting other elements into a structure from the Materials Project or the Crystallography Open Database and relaxing it with the learned potential PET-OMat"}, "ground_state": {"method": "r²SCAN+rVV10", "program": "dft", "energy_above_hull_meV_per_atom": 29, "magnetic_order": "antiferromagnetic"}, "notes_on_the_results": {"notes": ["With 2% less and more volume (steps of 0.02 in ln V), and the shape and atoms relaxed, in the same magnetic order, the pressure changes by +0.85 and −0.74 GPa, which is a bulk modulus of 39.8 GPa.", "The integral of the spin density's size, which is 0.60 μB per atom, changes by −0.35% when squeezed and by +0.27% when stretched, so d ln m/d ln V is 0.16."]}, "run_times": {"this_property": ["r²SCAN+rVV10 relaxation in a fixed cell, 3 runs (16 atoms, 6×6×6 k-mesh, spin-polarised): from 39 s (2 steps) to 1.8 min (3 steps) on 16 vCPUs, summing to 3.2 min."]}}